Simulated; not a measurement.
{"formula": "Sc2Ni2Ga", "space_group": "Immm", "property": "optical response and colour of a metal", "method": {"name": "r²SCAN", "program": "dft", "known_error": "In our tests on 21 metals, its reflectance near 633 nm missed the measured one by 4 percentage points in the median, but by 19 to 28 in copper, TiN and AuAl₂, and in an earlier test by 38 in VN."}, "notes": ["The spectrum is that of independent particles, without local fields or spin–orbit coupling. The free electrons' damping isn't calculated, but taken as 0.1 eV. The transitions between bands are smeared by 0.1 eV, and their lifetimes, which would smooth peaks and dips, are left out.", "A reflectance is a flat surface's at normal incidence, and the colour is that of its mirror reflection in daylight. They and ε are means over polarisations. The film is free-standing and has that mean ε, and the sunlight is AM1.5G. The sphere is far smaller than the wavelength, and a value for a range is a mean over photon energy.", "The lowest plasmon is taken as the first energy at which ε₁ rises through zero with an ε₂ under 2, or under 5 if that zero is sharp. The strongest peak of energy loss can lie far higher. Over 8 eV ε₁ often grazes zero, so the plasmon can be many eV wide, and another zero could have counted. Its energy hasn't been tested against measurement."], "structure": {"cell": {"a": 4.079, "b": 5.107, "c": 7.561}, "sites": [["Sc", "4i", 0, 0, 0.2972], ["Ni", "4g", 0, 0.2691, 0], ["Ga", "2b", 0, 0.5, 0.5]], "relaxed_in": "r²SCAN", "starting_structure": "a calculated one from the Open Quantum Materials Database"}, "values": {"unscreened_plasma_energy_of_free_electrons_eV": 4.12, "least_unscreened_plasma_energy_over_polarisations_eV": 2.31, "polarisation_of_plasmon_and_onset": "along a", "lowest_plasmon_eV": 14.03, "interband_onset_eV": null, "reflectance_percent": {"450 nm": 49, "550 nm": 49, "633 nm": 51, "650 nm": 53}, "permittivity_at_633_nm": {"ε1": -0.3, "ε2": 18}, "interband_ε2": {"0.5 eV": 61, "0.75 eV": 35, "1 eV": 23, "1.25 eV": 20, "1.5 eV": 20, "2 eV": 18, "3 eV": 14, "5 eV": 8.1}, "plasmonic_quality_−ε1/ε2_at_633_nm": 0.02, "colour_CIELAB": {"L*": 76, "a*": 0, "b*": 0, "C*": 0}, "sunlight_absorbed_by_an_opaque_piece_percent": 42, "daylight_through_a_10_nm_film_percent": 26, "width_of_hyperbolic_range_eV": 0.0, "absorption_of_a_small_sphere_in_water_um2_per_um3": {"400 to 700 nm": 16, "700 to 1350 nm": 6.5}, "mean_interband_ε2_from_800_to_2500_nm": 29}, "ground_state": {"method": "r²SCAN", "program": "dft", "energy_above_hull_meV_per_atom": 0, "magnetic_order": "none"}, "notes_on_the_results": {"notes": ["The free electrons' plasma energy is 4.12 eV (5.3 along a, 2.3 along b and 4.2 along c). The plasmon is given for light polarised along a, where the crystal conducts best. That polarisation's ε₁ first rises through zero at 2.02 eV, but with an ε₂ of 8.7 that is too damped to count as a plasmon. The lowest zero that is sharp, or has little loss, is the plasmon at 14.03 eV.", "For light polarised along a, the ε₂ of the transitions between bands is already over 1 at 0.3 eV, the lowest energy that is looked at, so no onset is given. A clear window, in which it stays under 1 just above the plasmon, is looked for only where the plasmon lies under 5 eV.", "At 633 nm, by axis, ε is −1.2 + 8.8i along a, 1.2 + 30i along b and −0.92 + 17i along c. Depending on the polarisation, it reflects 43% along a, 59% along b and 52% along c, a contrast of 16 points.", "The absorption of a small sphere of it in water has no strong, clear peak between 0.5 and 5 eV, but rises to 66 μm² per μm³ by 5 eV. The sphere's plasmon needs ε₁ near −3.5 and a small ε₂.", "From 0.31 eV to 2.00 eV, ε₁ is negative for one polarisation and positive for another, and that is the widest of several such stretches. But to count as hyperbolic it has to be larger in size than ε₂ in both, and no such range is 0.05 eV wide. Within that stretch it comes nearest at 0.50 eV, where ε is −113 + 77i along a, 23 + 51i along b and −84 + 94i along c."]}, "run_times": {"this_property": ["r²SCAN single point with independent-particle optics (5 atoms, 756 k-points, 45 empty bands): 12 min on 4 vCPUs (AMD EPYC)."]}}